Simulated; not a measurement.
{"material": "amorphous SiO₂/largely crystalline HfO₂ with an oxide layer of 75% Nb and 25% Ta", "family": "dipole layers between amorphous silica and largely crystalline hafnia", "design": {"dopant": "Ta", "codopant": "Nb", "share": 75}, "added_cations_1e14_per_cm2": {"Nb": 5.44, "Ta": 1.81}, "method": "Learned potentials made this structure. NEP89 quenched the two films, and PET-MAD relaxed them, and then, with every mass set to 25 u, melted the middle of the stack at 5000 K, held it at 3200 K for 4.5 ps, cooled it to 1400 K in 9 ps and then to 100 K, and relaxed it. r²SCAN at 500 eV (PAW, Γ point, dipole correction) then relaxed it for up to 12 steps, towards 0.12 eV/Å. Atoms tagged 0 stayed where the potentials put them, and those tagged 2 moved as one body. The undoped stacks' and crystalline oxides' values were calculated beforehand in the DFT code, with the same PAW files. A threshold shift is the vacuum step of a blank, which is the same stack with a layer of HfO₂, less this stack's.", "check_against_measurements": "This method missed its check: for six elements, differences between mean shifts were 0.32 V off, where 0.25 was allowed and predicting no change gives 0.44. That supports a large change's direction, and not its size. The other quantities are unchecked. No measured shift was compared for Nb.", "limits": "There is no silicon channel, gate metal or fixed charge, and the layer was put at the interface by hand. The potentials have no explicit long-range electrostatics. PET-MAD's energies favour large dipoles more than r²SCAN's do, so it probably exaggerates differences between layers. The slab's free faces can set its gap. The melt's height is fixed by an assumed volume for each oxide, which the added thickness mostly repeats.", "note": "This is one small glass. Its step scatters from glass to glass by 0.6 to 1.2 V, depending on the layer, so only the mean of many is a prediction. A state's shares are as the DFT code divides it among the atoms, and another division would give other shares.", "zero_of_the_shifts": "The blank only adds HfO₂ to HfO₂, which should shift nothing, yet its vacuum step lies 0.26 ± 0.05 V from that of the stack with no layer, for an unknown cause. So the zero of these shifts is unsure by about that much, and those from the blank were mostly more negative than the measured ones.", "threshold_shift_of_all_cells_V": {"mean": -0.292, "standard_error": 0.065, "cells": 128, "mean_from_the_stack_with_no_layer": -0.027}, "r2SCAN": {"vacuum_step_hafnia_less_silica_eV": -0.978, "slab_gap_eV": 3.003, "highest_filled_state_shares": {"O": 0.94, "Si": 0.0, "Hf": 0.06, "Nb": 0.0, "Ta": 0.0}, "lowest_empty_state_shares": {"O": 0.31, "Si": 0.0, "Hf": 0.02, "Nb": 0.63, "Ta": 0.04}, "threshold_shift_V": -0.945, "largest_force_left_eV_per_angstrom": 0.102, "dopants": {"Nb": {"effective_coordination_number": 4.46, "oxygen_bond_angstrom": 1.912, "share_of_its_oxygens_on_Si": 0.12, "share_of_its_oxygens_on_Hf": 0.56}, "Ta": {"effective_coordination_number": 5.01, "oxygen_bond_angstrom": 1.939, "share_of_its_oxygens_on_Si": 0.0, "share_of_its_oxygens_on_Hf": 0.73}}, "Si_O_Si_bridges": 46, "oxygens_on_one_Si": 4, "O_O_bonds": 0}, "structure_from_the_learned_potentials": {"cell_angstrom": [10.5, 10.5, 30.0], "elements": "O O O O O Si O Si O O O O Si O Si O Si O Si O O O O Si O Si Si Si O Si O O O Si O Si Si O Si Si O O Si O O Si O Si O O O O O O O Si Si O O O O Si O O O O O O Si O O Si O O O O Hf O Hf Hf Hf Hf O O O O O O O Hf O O O O O O Hf O Hf Hf O O O O O O Hf O O O O Hf O Hf O O O Hf O Hf O O O O Hf O O O O O Hf Hf Hf O O Hf Hf O O Hf O Hf Hf Hf O O Nb O O O Nb Ta Nb O Ta Nb O O O O O O O O O O O O O O Nb Nb", "tags": "1110100010101001100111111110100100011111110100100011001110100000010000101121112222212122212111212212111121221121212122222211221222121111121121121111111111111111111111111111", "positions_angstrom": [[4.239, 1.738, 10.518], [2.149, 7.789, 9.996], [5.885, 5.721, 11.592], [7.817, 4.798, 8.125], [0.314, 6.776, 11.582], [1.522, 1.25, 6.374], [5.402, 3.393, 7.868], [4.64, 0.647, 6.506], [7.392, 9.194, 15.545], [2.52, 8.545, 5.554], [4.071, 4.729, 9.915], [1.077, 5.396, 6.855], [4.578, 0.416, 9.635], [9.558, 6.74, 8.086], [8.636, 4.002, 6.969], [9.572, 0.889, 9.425], [2.968, 7.237, 13.266], [3.071, 0.876, 6.26], [10.462, 2.067, 8.728], [4.267, 7.821, 13.994], [2.134, 8.401, 12.495], [7.611, 6.748, 9.894], [9.556, 7.276, 14.343], [9.896, 5.454, 11.59], [10.252, 1.414, 11.898], [1.148, 8.13, 11.236], [5.398, 0.72, 14.049], [1.106, 8.886, 6.272], [10.294, 5.502, 15.863], [4.436, 5.568, 5.873], [0.708, 10.421, 5.812], [0.649, 2.896, 9.942], [4.964, 9.688, 5.872], [10.241, 6.297, 6.667], [1.336, 2.779, 5.769], [6.755, 9.718, 11.643], [4.42, 5.079, 11.472], [8.216, 10.316, 11.364], [3.733, 2.262, 11.984], [9.701, 0.226, 10.92], [3.349, 6.061, 12.201], [7.888, 4.03, 14.359], [2.011, 4.146, 6.401], [0.176, 9.409, 10.966], [1.316, 8.785, 7.898], [4.153, 4.334, 8.353], [2.142, 2.485, 12.054], [5.995, 3.208, 6.344], [0.04, 7.7, 5.889], [4.352, 5.691, 7.494], [9.552, 5.02, 10.079], [6.876, 8.131, 11.89], [7.597, 3.036, 6.238], [9.241, 5.176, 6.0], [3.174, 10.103, 9.57], [0.639, 2.736, 11.552], [7.189, 6.629, 11.456], [9.753, 3.099, 7.71], [6.794, 6.784, 14.376], [5.626, 4.54, 5.479], [3.855, 8.33, 7.793], [4.02, 8.399, 6.164], [4.667, 7.1, 5.427], [5.421, 1.825, 5.74], [1.115, 1.322, 7.92], [4.148, 1.263, 13.174], [2.792, 3.655, 7.754], [5.012, 0.698, 8.09], [2.661, 8.774, 8.816], [3.067, 4.83, 5.359], [4.451, 3.68, 12.266], [8.626, 5.834, 9.055], [2.338, 8.395, 20.725], [7.412, 5.652, 19.139], [2.238, 2.052, 24.639], [9.444, 8.008, 17.154], [4.11, 9.487, 20.528], [5.769, 0.28, 21.016], [7.488, 8.45, 24.212], [2.236, 5.864, 23.117], [0.487, 8.451, 24.215], [0.488, 3.2, 24.214], [7.488, 6.977, 22.824], [9.32, 0.263, 21.062], [0.487, 9.702, 22.63], [1.66, 8.208, 17.179], [0.488, 1.729, 22.825], [5.738, 7.305, 24.638], [0.488, 4.452, 22.632], [5.766, 6.954, 19.156], [9.235, 9.744, 24.586], [4.032, 8.07, 18.928], [2.146, 5.566, 20.588], [0.6, 9.308, 15.166], [9.236, 2.052, 24.638], [8.973, 3.075, 20.111], [3.988, 8.45, 24.216], [7.486, 1.727, 22.824], [6.645, 3.382, 15.964], [5.737, 5.864, 23.116], [9.327, 5.566, 20.966], [2.145, 3.045, 20.874], [5.597, 5.687, 20.969], [7.42, 2.718, 17.659], [2.237, 7.303, 24.641], [9.055, 8.284, 20.68], [5.736, 0.614, 23.114], [9.237, 7.303, 24.64], [5.717, 3.155, 20.454], [0.471, 7.667, 19.35], [3.985, 4.45, 22.633], [0.423, 9.329, 20.61], [7.487, 9.701, 22.629], [2.326, 7.015, 19.082], [3.985, 9.7, 22.631], [2.448, 0.532, 16.745], [2.235, 9.745, 24.589], [2.236, 0.615, 23.115], [0.488, 6.978, 22.826], [9.237, 0.615, 23.113], [5.737, 2.054, 24.639], [5.736, 4.496, 24.591], [6.315, 1.85, 14.692], [0.804, 10.47, 18.891], [7.487, 3.199, 24.215], [3.987, 1.728, 22.826], [5.481, 7.46, 16.78], [3.987, 6.976, 22.828], [7.485, 4.451, 22.632], [2.234, 4.495, 24.592], [7.338, 4.23, 20.554], [9.238, 5.864, 23.116], [7.503, 9.71, 20.538], [10.39, 5.18, 18.655], [7.606, 5.329, 16.509], [2.181, 1.582, 19.464], [4.028, 4.189, 20.502], [9.237, 4.493, 24.588], [2.234, 0.365, 21.034], [9.061, 1.952, 18.354], [5.738, 9.745, 24.588], [0.39, 4.178, 20.449], [9.122, 6.866, 19.221], [3.987, 3.199, 24.216], [5.742, 10.091, 10.426], [5.85, 8.316, 20.635], [5.759, 8.135, 15.173], [3.82, 0.343, 18.941], [0.616, 2.752, 18.782], [6.214, 10.219, 13.075], [0.53, 4.198, 17.039], [3.644, 4.234, 17.232], [0.498, 7.444, 15.431], [2.231, 5.573, 17.484], [0.978, 9.961, 16.961], [8.307, 5.708, 14.913], [7.471, 8.212, 18.691], [8.445, 5.894, 12.261], [0.066, 4.125, 12.241], [2.14, 3.418, 16.329], [9.794, 2.935, 16.637], [1.942, 6.73, 14.446], [8.113, 0.21, 18.833], [6.1, 10.212, 17.512], [4.366, 5.4, 18.765], [9.605, 0.235, 16.899], [4.799, 10.205, 15.24], [4.833, 2.273, 16.83], [5.009, 4.61, 16.026], [3.45, 3.082, 18.776], [4.537, 0.509, 17.127], [8.129, 9.44, 17.235]]}, "structure_after_r2SCAN": {"cell_angstrom": [10.5, 10.5, 30.0], "elements": "O O O O O Si O Si O O O O Si O Si O Si O Si O O O O Si O Si Si Si O Si O O O Si O Si Si O Si Si O O Si O O Si O Si O O O O O O O Si Si O O O O Si O O O O O O Si O O Si O O O O Hf O Hf Hf Hf Hf O O O O O O O Hf O O O O O O Hf O Hf Hf O O O O O O Hf O O O O Hf O Hf O O O Hf O Hf O O O O Hf O O O O O Hf Hf Hf O O Hf Hf O O Hf O Hf Hf Hf O O Nb O O O Nb Ta Nb O Ta Nb O O O O O O O O O O O O O O Nb Nb", "tags": "1110100010101001100111111110100100011111110100100011001110100000010000101121112222212122212111212212111121221121212122222211221222121111121121121111111111111111111111111111", "positions_angstrom": [[4.257, 1.716, 10.525], [2.168, 7.767, 9.981], [5.908, 5.675, 11.57], [7.817, 4.798, 8.125], [0.32, 6.776, 11.558], [1.522, 1.25, 6.374], [5.402, 3.393, 7.868], [4.64, 0.647, 6.506], [7.399, 9.177, 15.499], [2.52, 8.545, 5.554], [4.069, 4.705, 9.915], [1.077, 5.396, 6.855], [4.588, 0.402, 9.633], [9.558, 6.74, 8.086], [8.636, 4.002, 6.969], [9.569, 0.889, 9.418], [2.99, 7.204, 13.243], [3.071, 0.876, 6.26], [10.462, 2.067, 8.728], [4.301, 7.779, 13.954], [2.158, 8.376, 12.477], [7.622, 6.75, 9.898], [9.568, 7.21, 14.306], [9.911, 5.448, 11.572], [10.247, 1.404, 11.886], [1.17, 8.118, 11.219], [5.389, 0.68, 14.026], [1.106, 8.886, 6.272], [10.314, 5.462, 15.867], [4.436, 5.568, 5.873], [0.708, 10.421, 5.812], [0.652, 2.888, 9.939], [4.964, 9.688, 5.872], [10.241, 6.297, 6.667], [1.336, 2.779, 5.769], [6.766, 9.686, 11.619], [4.437, 5.046, 11.468], [8.241, 10.248, 11.333], [3.739, 2.237, 11.986], [9.716, 0.208, 10.903], [3.364, 6.035, 12.17], [7.905, 3.971, 14.323], [2.011, 4.146, 6.401], [0.219, 9.412, 10.933], [1.316, 8.785, 7.898], [4.153, 4.334, 8.353], [2.148, 2.465, 12.041], [5.995, 3.208, 6.344], [0.04, 7.7, 5.889], [4.352, 5.691, 7.494], [9.559, 5.014, 10.064], [6.85, 8.1, 11.891], [7.597, 3.036, 6.238], [9.241, 5.176, 6.0], [3.176, 10.098, 9.571], [0.646, 2.723, 11.548], [7.196, 6.606, 11.458], [9.753, 3.099, 7.71], [6.836, 6.734, 14.365], [5.626, 4.54, 5.479], [3.855, 8.33, 7.793], [4.02, 8.399, 6.164], [4.667, 7.1, 5.427], [5.421, 1.825, 5.74], [1.115, 1.322, 7.92], [4.127, 1.227, 13.171], [2.792, 3.655, 7.754], [5.012, 0.698, 8.09], [2.661, 8.774, 8.816], [3.067, 4.83, 5.359], [4.465, 3.65, 12.264], [8.626, 5.834, 9.055], [2.336, 8.334, 20.698], [7.424, 5.594, 19.11], [2.237, 1.998, 24.615], [9.444, 7.961, 17.11], [4.11, 9.42, 20.503], [5.766, 0.218, 20.981], [7.486, 8.395, 24.188], [2.235, 5.809, 23.093], [0.486, 8.396, 24.191], [0.486, 3.145, 24.19], [7.486, 6.922, 22.8], [9.323, 0.223, 21.021], [0.485, 9.647, 22.606], [1.648, 8.132, 17.15], [0.487, 1.674, 22.8], [5.737, 7.25, 24.614], [0.487, 4.397, 22.608], [5.773, 6.895, 19.134], [9.234, 9.689, 24.561], [4.028, 7.994, 18.903], [2.153, 5.508, 20.564], [0.608, 9.238, 15.13], [9.235, 1.998, 24.614], [8.97, 3.035, 20.067], [3.987, 8.395, 24.191], [7.485, 1.672, 22.8], [6.669, 3.327, 15.934], [5.735, 5.809, 23.092], [9.329, 5.513, 20.946], [2.15, 2.981, 20.878], [5.605, 5.631, 20.944], [7.446, 2.616, 17.607], [2.236, 7.248, 24.616], [9.047, 8.232, 20.678], [5.735, 0.56, 23.09], [9.236, 7.248, 24.616], [5.728, 3.102, 20.431], [0.46, 7.646, 19.328], [3.984, 4.395, 22.609], [0.418, 9.29, 20.588], [7.485, 9.646, 22.604], [2.304, 6.964, 19.065], [3.984, 9.645, 22.607], [2.485, 0.415, 16.692], [2.233, 9.69, 24.564], [2.235, 0.56, 23.091], [0.486, 6.923, 22.801], [9.236, 0.56, 23.089], [5.736, 1.999, 24.615], [5.735, 4.441, 24.566], [6.298, 1.822, 14.652], [0.818, 10.425, 18.854], [7.486, 3.144, 24.191], [3.986, 1.673, 22.801], [5.524, 7.41, 16.75], [3.986, 6.922, 22.804], [7.484, 4.396, 22.607], [2.233, 4.44, 24.567], [7.345, 4.18, 20.533], [9.236, 5.809, 23.091], [7.499, 9.656, 20.51], [10.425, 5.142, 18.653], [7.631, 5.257, 16.489], [2.187, 1.533, 19.458], [4.044, 4.127, 20.489], [9.235, 4.438, 24.564], [2.222, 0.3, 21.012], [9.082, 1.886, 18.334], [5.736, 9.69, 24.563], [0.403, 4.125, 20.441], [9.123, 6.818, 19.22], [3.986, 3.144, 24.192], [5.761, 10.065, 10.395], [5.85, 8.26, 20.61], [5.791, 8.082, 15.144], [3.814, 0.285, 18.922], [0.631, 2.704, 18.772], [6.226, 10.216, 13.035], [0.557, 4.146, 17.044], [3.677, 4.155, 17.226], [0.51, 7.384, 15.39], [2.251, 5.498, 17.485], [0.987, 9.888, 16.93], [8.342, 5.637, 14.896], [7.479, 8.151, 18.671], [8.46, 5.875, 12.246], [0.088, 4.123, 12.225], [2.158, 3.353, 16.328], [9.822, 2.889, 16.627], [1.964, 6.671, 14.404], [8.131, 0.14, 18.798], [6.105, 10.133, 17.501], [4.405, 5.318, 18.739], [9.616, 0.164, 16.859], [4.822, 10.164, 15.213], [4.85, 2.218, 16.844], [5.03, 4.538, 16.004], [3.459, 3.016, 18.777], [4.55, 0.448, 17.117], [8.13, 9.384, 17.2]]}, "run_times": ["melt and quench of 2 cells with the learned potential PET-MAD, 64 runs (172 atoms): 2,526 to 6,703 s each on 4 vCPUs (AMD EPYC, Intel Xeon).", "r²SCAN relaxation, 128 runs (172 atoms): 105 to 1,336 s each on 16 vCPUs (AMD EPYC, Intel Xeon).", "HSE06 single point, 4 runs (172 atoms): 536 to 884 s each on 16 vCPUs (AMD EPYC)."]}